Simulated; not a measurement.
{"formula": "Hf2SnC", "space_group": "P6_3/mmc", "property": "the elastic constants, and the bulk, shear and Young's moduli", "method": {"name": "small strains, starting from the crystal as relaxed in r²SCAN+rVV10", "program": "our DFT code", "run_in": "r²SCAN+rVV10", "as_run": ["Our DFT code strained the relaxed crystal, in r²SCAN+rVV10."], "in_general": "The cell is strained slightly along each independent direction, its atoms are relaxed, and the elastic constants are read from the stresses, in the ground state's own method and magnetic order. The moduli are Hill's means for a dense polycrystal at 0 K. They say how a perfect crystal gives at first, and nothing of when it yields or breaks. Our DFT code, VASP or ABINIT gives the forces and stresses, and our own scripts fit the constants to them. Outside our DFT code they also relax the atoms, and they correct VASP's stress for its cutoff."}, "notes": ["Our DFT code strained the relaxed crystal, in r²SCAN+rVV10."], "values": {"bulk_modulus_in_GPa": 152, "shear_modulus_in_GPa": 96, "Young's_modulus_in_GPa": 238}, "structure": {"cell": {"a": 3.317, "c": 14.398}, "sites": [["Hf", "4f", "1/3", "2/3", 0.5853], ["Sn", "2c", "1/3", "2/3", 0.25], ["C", "2a", 0, 0, 0]], "relaxed_in": "r²SCAN+rVV10", "starting_structure": "a calculated one from the Materials Project"}, "notes_on_the_results": {"notes": ["Elastic constants in GPa (atoms relaxed under strains of about 2%, x along a and y in the plane of a and b): C₁₁ = 265, C₁₂ = 67.5, C₁₃ = 109, C₃₃ = 270, C₄₄ = 108.", "A polycrystal, by Hill's mean: bulk modulus 152 GPa, shear modulus 96.3 GPa, Young's modulus 238 GPa, Poisson's ratio 0.24."]}, "run_times": {"this_calculation": ["Our DFT code, r²SCAN+rVV10 relaxation in a fixed cell for the elastic constants, 4 runs (8 atoms, 2,000 k-points): from 32 s (4 steps) to 3.2 min (5 steps) on 16 vCPUs, summing to 5.9 min."]}}